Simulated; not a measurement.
{"formula": "InAl2As3", "space_group": "Cc", "property": "point defect", "of": {"defect": "As on Al's site", "site": ["Al", "4a", 0.0006, 0.4172, 1]}, "method": {"name": "r²SCAN+rVV10 supercell at one k-point, searched from several starting structures in PBEsol, corrected for its size, and set against HSE06's band edges", "program": "VASP 6.6.1, with our DFT code for the band edges and the permittivity, and pydefect 0.10.1 for the correction", "known_error": "This sort of defect wasn't checked systematically, but donors' levels deeper than 0.1 eV were 0.4 eV from measured ones on average, and anion vacancies' 0.6 eV; formation energies were 0.5 eV off for Schottky and Frenkel pairs, nearly all in halides, and a like calculation of neutral oxygen vacancies was 0.8 eV off."}, "notes": ["Charges from +2 to −2 were calculated, in a supercell of 48 atoms whose images lie 10.8 Å apart. There, at one mean-value k-point, away from Γ, VASP relaxed 19 defect structures with PBEsol, and then, with r²SCAN+rVV10, the best at each charge that the defect held. A relaxation stops, often at its first step in the second functional, once it is predicted to gain under 4 meV more in the first or 8 meV in the second, and that gain is counted. One that runs out of steps may have up to 50 meV left. The size correction (after Kumagai and Oba) uses a static permittivity of 11.4 to 11.6 by axis. Of two sites it is on the one that is lowest at a charge of +2, by 0.07 eV in PBEsol. Its other charges were started only there, and on another site its levels may differ.", "The remaining notes are on the crystal's structure and ground state.", "The gap in r²SCAN+rVV10 is typically 20 to 30% too narrow, by our tests."], "caution": "Some of these results are doubtful; see the notes after them.", "structure": {"cell": {"a": 7.094, "b": 12.304, "c": 7.09, "beta": 109.35}, "sites": [["In", "4a", 0, 0.0862, 0], ["Al", "4a", 0.0007, 0.2534, 0.5007], ["Al", "4a", 0.0006, 0.4172, 1], ["As", "4a", 0.1075, 0.4178, 0.3675], ["As", "4a", 0.1329, 0.2605, 0.8693], ["As", "4a", 0.1367, 0.0926, 0.3901]], "relaxed_in": "r²SCAN+rVV10", "starting_structure": "a calculated one from the Alexandria database"}, "values": {"host_band_gap_eV": 2.04, "stable_charges": [2, 1, 0, -1], "transition_levels": [{"charges": "+2/+1", "above_valence_band_eV": 0.6, "below_conduction_band_eV": 1.44}, {"charges": "+1/0", "above_valence_band_eV": 1.04, "below_conduction_band_eV": 0.99}, {"charges": "0/-1", "above_valence_band_eV": 1.93, "below_conduction_band_eV": 0.1}], "formation_energy_with_fermi_level_at_valence_band_top_eV": {"+2": 0.05, "+1": 0.65, "0": 1.7, "-1": 3.63, "-2": 5.77}, "formation_energy_with_fermi_level_in_mid_gap_eV": 1.67, "growth_for_these_energies": {"favours_the_defect": "most", "chemical_potentials_from_elements_at_0_K_eV": {"As": 0.0, "Al": -1.22}, "in_equilibrium_with": ["elemental As", "solid InAlAs₂ from Alexandria"]}, "opposite_growth": {"chemical_potentials_from_elements_at_0_K_eV": {"As": -0.72, "Al": -0.49}, "in_equilibrium_with": ["elemental In", "solid AlAs from the Materials Project"], "adds_to_formation_energy_eV": 1.44}, "unpaired_electrons": {"+2": 0, "+1": 1, "0": 0, "-1": 1}, "capture_of_a_carrier": {"charge_before": 0, "captures": "hole", "zero_phonon_line_eV": 1.04, "relaxation_energy_eV": 0.14, "mean_phonon_energy_meV": 28, "huang_rhys_factor": 4.8, "classical_barrier_to_nonradiative_capture_eV": 1.53, "emission_peak_if_radiative_eV": 0.91, "emission_width_at_300_K_eV": 0.21}}, "ground_state": {"method": "r²SCAN+rVV10", "program": "our DFT code", "energy_above_hull_meV_per_atom": 3, "magnetic_order": "none"}, "notes_on_the_results": {"notes": ["Aligned by the mean electrostatic potential, HSE06's valence-band top lies 0.20 eV below r²SCAN+rVV10's, and its conduction-band bottom 0.10 eV above r²SCAN+rVV10's, whose gap is 1.74 eV with the supercell's settings. Unless it is said below, a deep level stays put while those edges move, so its depth changes by that edge's shift.", "At a charge of +2, it has 4 As at 2.46 to 2.50 Å, where Al had 4 As at 2.45 Å. At a charge of +1, with one unpaired electron and 80% of the atoms' spin on five As, it has 4 As at 2.51 to 2.56 Å, where Al had 4 As at 2.45 Å. At a charge of 0, it has 4 As at 2.56 to 2.64 Å, where Al had 4 As at 2.45 Å. At a charge of −1, with one unpaired electron and 43% of the atoms' spin on one As, it has 3 As at 2.48 to 2.59 Å, where Al had 4 As at 2.45 Å (of which 1 As is now 3.30 Å away), and lies 1.1 Å off the site.", "These energies put the crystal 3 meV per atom above its competing phases of other formulas, which is within the functional's error, so it is taken as level with them, which narrows the chemical potentials' range or fixes them.", "At a charge of 0 the defect can capture a hole from the valence-band top, which frees 1.04 eV. The atoms then move, by 2.4 amu^½ Å in mass-weighted distance, and give 0.14 eV to phonons, so the emission peaks at 0.91 eV. Of that relaxation, 0.04 eV is the correction for the cell's size, mostly for the ions' polarisation beyond it. The motion and its forces are only those within the cell. By the forces that set off that motion, the phonons' mean energy is 28 meV, and so the Huang–Rhys factor is 4.8. That makes the band 0.15 eV wide at half its height in the cold, and 0.21 eV at 300 K. The two states' parabolas cross 1.5 eV up, which is the classical barrier to capture without light. Any error in HSE06's gap passes into these energies. Stiff modes rule the phonons' mean energy, so the Huang–Rhys factor is a lower bound. In our tests in GaN, this method's emission peaks were 0.15 to 0.9 eV too low.", "The level (0/−1) lies so near the conduction-band bottom that the charge −1 may not be stable. Only the nearest neighbours are listed, so longer bonds may be left out."]}, "run_times": {"this_property": ["Our DFT code, r²SCAN single point, 2 runs (12 atoms): 22 s (36 k-points) and 24 s (135 k-points) on 4 vCPUs.", "Our DFT code, r²SCAN single point with band energies, 3 runs (12 atoms): from 26 s (4×4×4 k-mesh, bands at 4 k-points) to 30 s (36 k-points, bands at 64 k-points) on 4 vCPUs (Intel Xeon), summing to 83 s.", "Our DFT code, HSE06 single point with band energies (12 atoms, 36 k-points, bands at 2 k-points): 85 s on 16 vCPUs (AMD EPYC).", "Our DFT code, r²SCAN DFPT Γ-point phonons, permittivity and Born charges with their ground state (12 atoms, 60 k-points, 6×6×6 k-mesh for the density and further k-points of its own for the field's response): 10 min on 4 vCPUs (Intel Xeon 6975P-C).", "pydefect, finite-size charge corrections, 20 runs: 2 to 3 s each on 4 vCPUs, summing to 42 s.", "Its runs, timed or not, include those on the perfect crystal, and any on an element, but not those behind its hull of competing phases."]}}